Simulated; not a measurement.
{"property": "hyperfine couplings of a paramagnetic defect, as ESR and ENDOR would see them", "host": "diamond", "formula": "C", "defect": "Sn on a site of C next to a vacancy of C", "symbol": "Sn_C–v_C", "charge": 0, "spin_S": "1", "method": "Every coupling is calculated by DFT, and not measured, in the plane-wave PAW program VASP 6.6.1 (a patched build), with the tensors as in Szász, Hornos, Marsman and Gali (Phys. Rev. B 88, 075202). Each is under its method's name: the screened hybrid HSE06; DD-PBE0, an unscreened hybrid with a share of 1/ε∞ = 0.173 of exact exchange (with ε∞ from r²SCAN in our DFT code); the meta-GGA r²SCAN; or the GGA PBEsol. With less exact exchange a trapped carrier tends to spread further. The cell has 216 sites, on r²SCAN's lattice from our DFT code, with the Γ point alone, a cutoff of 400 eV and the PAW files C and Sn_d_GW. The starting structure and the spin came from an earlier search over sites, shapes and spins, in r²SCAN and HSE06 in our DFT code. HSE06 relaxed it at that spin, aiming at forces under 0.05 eV/Å. Each method was then made self-consistent at that one structure and spin, from HSE06's orbitals. The contact term includes VASP's perturbative term for the core's polarisation at C, which VASP finds with a GGA's potential in every method. It leaves out the frozen core's polarisation at Sn. The calculation is scalar-relativistic, with no spin–orbit coupling, and so has no g shift and no orbital term. It has no vibrations either. Nuclear spins, moments and abundances are from EasySpin's table, after Stone (IAEA INDC(NDS)-0658 and 0650).", "lab_check": "For nuclei other than transition-metal guests' own, the method passed its check against 73 measured couplings of 45 centres: HSE06's median error in a coupling's size was 7%, with 65 within 30%. DD-PBE0's was 7%, r²SCAN's 10% and PBEsol's 19%. HSE06's median error in 16 measured quadrupole couplings' sizes was 8%, and 58 of 71 centres had the point group of their source's model. Signs weren't checked, and many of the measured values were read from abstracts or from others' tables. Another 8 measured centres have no finished calculation.", "known_error": "In tests in HSE06 on a few centres, the largest coupling of the atom with the most spin changed by up to 7% in a cell twice as large (5 centres, in SiC, AlN, Si₃N₄ and HfO₂), by up to 3% with a higher cutoff and finer grids (9 centres), and by under 1% when relaxed further (10). In the first two of those tests, weaker couplings changed by up to 11% and 6%. All of those were at the Γ point. For five more centres in smaller cells of InGaZnO₄, In₂O₃ and ZnO, three of them at a mean-value point, the higher cutoff and finer grids changed none by over 4%. In narrower gaps the spin reaches further, and the errors are larger: for Se⁺ in Si, in PBEsol, 512 sites on a mesh changed the nearest Si's coupling by about 20%, and a weaker one by over a factor of two. Each PAW file was tested on a few small radicals or free ions, against all-electron X2C in PySCF in the same functional, with the coupling's operator by our own code. Each isotope below has VASP's error in a for the worst test with s-like spin, and for the worst with pure p or d spin, whose a comes from polarisation alone, where there was such a test. Those errors are percentages of the all-electron HSE06 value, and a positive one lies on the side away from zero. With p or d spin, much of r²SCAN's and PBEsol's difference from HSE06 in a is this error in the core's treatment, so b and the atoms' spins compare the functionals more fairly. The field gradients weren't tested in that way. Quadrupole couplings of B, Zn, Ga, Ge and In may be somewhat off. Searching 61 defects again, with three times the random moves, found a lower state at 7 of their 183 stable charges (4%).", "definitions": "Couplings are for H = S·A·I, with the state's whole spin S, and include the sign of the isotope's magnetic moment. The isotropic part a is the contact term. The axial part b is half of the dipolar principal value of largest size, so an axial tensor has a + 2b along its axis and a − b across it. At g = 2, 28.0 MHz splits a line by 1 mT. Vzz is the electric field gradient's principal value of largest size, and η is |Vxx − Vyy|/|Vzz|. In the methods other than HSE06, b and Vzz are from the principal values whose axes lie nearest to HSE06's. An atom's spin is the net spin, in electrons, of all the space that is nearer to it than to any other atom, so a vacancy's is shared among its neighbours. The parts by angular momentum are those within its PAW sphere, which misses much of a diffuse orbital and can take in some of a neighbour's. Places are in Å from the defect's middle. They and the axes are in the Cartesian frame of the primitive cell below. A small v is a vacancy.", "notes": ["A list of an atom's neighbours stops at twelve, so more can lie within its range of lengths."], "structure_in_HSE06": {"in_words": "One Sn lies about midway between a 4-fold site of C and a 4-fold site of C, both empty, with 12 C at 2.09 to 2.70 Å.", "atoms_as_element_x_y_z_spin": ["Sn 0.00 0.00 0.00 0.00", "C -0.59 -1.42 1.42 0.25", "C 1.42 0.59 1.42 0.25", "C -1.42 -0.59 -1.42 0.25", "C 1.42 -1.42 -0.59 0.25", "C -1.42 1.42 0.59 0.25", "C 0.59 1.42 -1.42 0.25"]}, "spin_on_all_atoms_by_element": {"HSE06": {"C": 2.0, "Sn": 0.0}, "DD-PBE0": {"C": 1.99, "Sn": 0.01}, "r²SCAN": {"C": 2.0, "Sn": 0.0}, "PBEsol": {"C": 1.96, "Sn": 0.04}}, "isotopes": {"¹¹⁹Sn": {"I": "1/2", "γ/2π_MHz/T": -15.966, "natural_abundance_percent": 8.59, "tests_on_radicals": {"with s-like spin": {"all_electron_a_in_HSE06_MHz": -4108, "VASP's_error_percent": {"HSE06": -2, "r²SCAN": -3, "PBEsol": 4}}, "with pure p spin": {"all_electron_a_in_HSE06_MHz": -1134, "VASP's_error_percent": {"HSE06": -9, "r²SCAN": -22, "PBEsol": 8}}, "VASP's_error_in_b_in_HSE06_percent": 0}}, "¹³C": {"I": "1/2", "γ/2π_MHz/T": 10.708, "natural_abundance_percent": 1.07, "tests_on_radicals": {"with s-like spin": {"all_electron_a_in_HSE06_MHz": 288, "VASP's_error_percent": {"HSE06": 1, "r²SCAN": 9, "PBEsol": 5}}, "with pure p spin": {"all_electron_a_in_HSE06_MHz": 83.2, "VASP's_error_percent": {"HSE06": 5, "r²SCAN": 40, "PBEsol": 19}}, "VASP's_error_in_b_in_HSE06_percent": 3}}}, "about_the_shells": "No symmetry was imposed on the runs. The approximate point group has those of the crystal's operations that keep the nearby atoms within 0.07 Å (0.2 Å in a flexible network, if its bonds match), and the main spins and their couplings within 15%, in HSE06 or on a mesh if one was run. Spins and tensors are averaged over it, since the supercell and its k-point often have less symmetry than the defect. Where they split like nuclei by more than that, the group found is too low. A shell is the nuclei of one element that lie about as far from the defect's middle and whose principal values match within about 5% of the largest, by symmetry or by chance. Its values are their mean, and its place, neighbours and axis are those of one of them. Only the defect's own atoms, those with the most spin and the most strongly coupled are given, and none that lies nearly as close to the defect's image in the next cell. The values are for one frozen structure, whose spin can be gathered on fewer atoms than ESR finds. A real centre that hops or tunnels between like distortions shows their average, and one on another of the host's sites may differ.", "approximate_point_group": "D3d", "shells": [{"nucleus": "¹¹⁹Sn", "count": 1, "role": "the defect's own", "place_Å": "0.00 0.00 0.00", "from_the_nearest_atom_with_the_most_spin_Å": 2.09, "neighbours": "6 C at 2.09 Å", "spin_on_each_atom": {"HSE06": -0.004, "DD-PBE0": 0.008, "r²SCAN": 0.003, "PBEsol": 0.04}, "spin_in_its_sphere_in_HSE06": {"s": -0.042, "p": -0.092, "d": 0.238, "f": 0.009}, "isotropic_a_MHz": {"HSE06": 1105, "DD-PBE0": 950, "r²SCAN": 1116, "PBEsol": 534}, "axial_b_MHz": {"HSE06": -17.7, "DD-PBE0": -16.0, "r²SCAN": -13.2, "PBEsol": -11.8}, "principal_values_in_HSE06_MHz": [1123, 1123, 1070], "axis_of_b_in_HSE06": "0.58 -0.58 0.58"}, {"nucleus": "¹³C", "count": 6, "role": "the one with the most spin in HSE06", "place_Å": "-1.42 -0.59 -1.42", "neighbours": "3 C at 1.51 Å and 1 Sn at 2.09 Å", "spin_on_each_atom": {"HSE06": 0.247, "DD-PBE0": 0.24, "r²SCAN": 0.235, "PBEsol": 0.217}, "spin_in_its_sphere_in_HSE06": {"s": 0.016, "p": 0.16}, "isotropic_a_MHz": {"HSE06": 40.2, "DD-PBE0": 37.2, "r²SCAN": 42.4, "PBEsol": 29.9}, "core's_part_of_a_in_HSE06_MHz": -17.1, "axial_b_MHz": {"HSE06": 14.7, "DD-PBE0": 14.3, "r²SCAN": 14.4, "PBEsol": 12.8}, "principal_values_in_HSE06_MHz": [69.7, 25.5, 25.5], "axis_of_b_in_HSE06": "0.58 0.58 0.58"}, {"nucleus": "¹³C", "count": 6, "place_Å": "3.12 -3.12 -0.45", "from_the_nearest_atom_with_the_most_spin_Å": 2.41, "neighbours": "4 C at 1.54 to 1.55 Å", "spin_on_each_atom": {"HSE06": 0.017, "DD-PBE0": 0.017, "r²SCAN": 0.018, "PBEsol": 0.017}, "spin_in_its_sphere_in_HSE06": {"s": 0.002, "p": 0.012}, "isotropic_a_MHz": {"HSE06": 6.4, "DD-PBE0": 6.21, "r²SCAN": 7.21, "PBEsol": 5.74}, "core's_part_of_a_in_HSE06_MHz": -1.17, "axial_b_MHz": {"HSE06": 1.24, "DD-PBE0": 1.24, "r²SCAN": 1.31, "PBEsol": 1.19}, "principal_values_in_HSE06_MHz": [8.88, 5.16, 5.15], "axis_of_b_in_HSE06": "0.62 -0.62 -0.47"}, {"nucleus": "¹³C", "count": 12, "place_Å": "-3.15 -2.26 -1.34", "from_the_nearest_atom_with_the_most_spin_Å": 2.4, "neighbours": "4 C at 1.52 to 1.55 Å", "spin_on_each_atom": {"HSE06": 0.015, "DD-PBE0": 0.016, "r²SCAN": 0.017, "PBEsol": 0.016}, "spin_in_its_sphere_in_HSE06": {"s": 0.002, "p": 0.011}, "isotropic_a_MHz": {"HSE06": 4.74, "DD-PBE0": 4.59, "r²SCAN": 5.32, "PBEsol": 4.14}, "core's_part_of_a_in_HSE06_MHz": -1.11, "axial_b_MHz": {"HSE06": 1.18, "DD-PBE0": 1.18, "r²SCAN": 1.26, "PBEsol": 1.16}, "principal_values_in_HSE06_MHz": [7.1, 3.6, 3.52], "axis_of_b_in_HSE06": "0.64 0.61 0.47"}, {"nucleus": "¹³C", "count": 12, "place_Å": "0.45 1.39 2.27", "from_the_nearest_atom_with_the_most_spin_Å": 1.51, "neighbours": "4 C at 1.51 to 1.56 Å", "spin_on_each_atom": {"HSE06": 0.004, "DD-PBE0": 0.005, "r²SCAN": 0.004, "PBEsol": 0.008}, "spin_in_its_sphere_in_HSE06": {"s": -0.001, "p": 0.001}, "isotropic_a_MHz": {"HSE06": -4.53, "DD-PBE0": -4.03, "r²SCAN": -4.03, "PBEsol": -2.78}, "core's_part_of_a_in_HSE06_MHz": -0.25, "axial_b_MHz": {"HSE06": 0.67, "DD-PBE0": 0.68, "r²SCAN": 0.72, "PBEsol": 0.7}, "principal_values_in_HSE06_MHz": [-5.65, -4.76, -3.2], "axis_of_b_in_HSE06": "-0.12 0.85 0.51"}, {"nucleus": "¹³C", "count": 6, "place_Å": "-2.22 0.42 -2.22", "from_the_nearest_atom_with_the_most_spin_Å": 1.51, "neighbours": "4 C at 1.51 to 1.55 Å", "spin_on_each_atom": {"HSE06": -0.001, "DD-PBE0": 0.0, "r²SCAN": -0.002, "PBEsol": 0.002}, "spin_in_its_sphere_in_HSE06": {"s": -0.001, "p": -0.004}, "isotropic_a_MHz": {"HSE06": -4.86, "DD-PBE0": -4.45, "r²SCAN": -4.87, "PBEsol": -3.48}, "core's_part_of_a_in_HSE06_MHz": 0.36, "axial_b_MHz": {"HSE06": 0.43, "DD-PBE0": 0.44, "r²SCAN": 0.44, "PBEsol": 0.47}, "principal_values_in_HSE06_MHz": [-5.4, -5.18, -4.0], "axis_of_b_in_HSE06": "0.69 0.21 0.69"}], "zero_field_splitting": {"about": "It's for H = D(Sz² − S(S+1)/3) + E(Sx² − Sy²), and has only the electrons' magnetic dipole interaction, in one spin-polarised determinant. That leaves out spin–orbit coupling, which matters beside heavier atoms, or where two spins share one atom or a diatomic. It isn't corrected for spin contamination, which can change it by tens of per cent. A D or an E under about 150 MHz can be wholly the supercell's, and where E is near D/3, D's sign means little. Unless symmetry makes it zero, a small E beside a large D is rough, and is given only as a bound. It missed its check against 8 measured centres in diamond, SiC and h-BN: HSE06's median error in D's size was 42%, with 6 too large, and PBEsol's was 23%.", "D_MHz": {"HSE06": 1101, "DD-PBE0": 1003, "r²SCAN": 1048, "PBEsol": 780}, "size_of_E_MHz": {"HSE06": 0, "DD-PBE0": 0, "r²SCAN": 0, "PBEsol": 0}, "axis_in_HSE06": "0.58 -0.58 0.58"}, "agreement_between_methods": {"about": "Each is against HSE06. The overlap is 1 − Σ|s − s′|/Σ(|s| + |s′|) over all atoms, and is 1 where their spins are the same. The counts and the mean are over the shells above that have a principal value of 5 MHz or more in HSE06, and the mean is of the changes' sizes, in the principal value whose axis lies nearest to that of HSE06's largest.", "DD-PBE0": {"overlap_of_the_atoms'_spins": 0.98, "shells_with_the_same_sign_of_a": "6 of 6", "same_strongest_shell": true, "mean_change_in_the_largest_principal_value_percent": 7}, "r²SCAN": {"overlap_of_the_atoms'_spins": 0.96, "shells_with_the_same_sign_of_a": "6 of 6", "same_strongest_shell": true, "mean_change_in_the_largest_principal_value_percent": 5}, "PBEsol": {"overlap_of_the_atoms'_spins": 0.91, "shells_with_the_same_sign_of_a": "6 of 6", "same_strongest_shell": true, "mean_change_in_the_largest_principal_value_percent": 24}}, "host_crystal": {"space_group": "Fd-3m", "primitive_cell_Å": ["0.0000 1.7799 -1.7799", "-1.7799 -1.7799 0.0000", "0.0000 1.7799 1.7799"], "supercell_matrix": [[-3, 0, 3], [-3, 0, -3], [-3, -6, -3]], "nearest_image_Å": 10.7}, "run_times": ["a rough start in PBEsol or PBEsol+U, an HSE06 relaxation, and the couplings in HSE06 and then in the three other methods, in VASP (215 atoms): 6,893 s on 16 vCPUs (AMD EPYC)."]}